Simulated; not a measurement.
{"formula": "TlNpO2(CO3)", "space_group": "P6_3/mmc", "property": "Mössbauer parameters", "of": {"nucleus": "237Np"}, "method": {"name": "r²SCAN", "program": "dft", "known_error": "In our tests its isomer shifts missed 6 measured ones by 6 mm/s on average, of a range of 92."}, "notes": ["The parameters are for atoms at rest. They are calculated with harder PAW data than usual. Velocities are for the γ ray of 59.54 keV. They are calculated without the U, on the structure and in the magnetic order that r²SCAN+U gave. The coupling is eQVzz, for the ground level's tabulated quadrupole moment Q of +3886 mb (Stone, IAEA, INDC(NDS)-0833, 2021).", "The isomer shift is against NpAl₂, from the density at the nucleus by a straight line that is fitted to the measured shifts of 6 sites. So few sites, of which only one is in a metal, make the known error itself unsure. The one of Np(VI) was missed by 16 mm/s when it was left out of the fit. We haven't compared this nucleus's calculated couplings with measured ones.", "Spin–orbit coupling is left out, which can move the gradients at and beside Tl and Np. In our tests it moved some heavy elements' by next to nothing, and Bi's in Bi₂Se₃ by over half.", "The gradients are those of the magnetic state, whose order, uneven filling of the orbitals or slight distortion can give a site a gradient or an asymmetry that the structure's symmetry forbids.", "The remaining notes are on the crystal's structure and ground state.", "The ground state's moments on neptunium are the spins alone, without the orbital moments that spin–orbit coupling brings. The real moments on neptunium, and their order, may be quite different, or they may vanish.", "r²SCAN+U can choose the wrong magnetic order, or give one to a crystal that really has none."], "caution": "The crystal's structure or ground state is in some doubt; see the notes after the results.", "structure": {"cell": {"a": 5.126, "c": 10.746}, "sites": [["Tl", "2a", 0, 0, 0], ["Np", "2c", "1/3", "2/3", 0.25], ["C", "2d", "1/3", "2/3", 0.75], ["O", "4f", "1/3", "2/3", 0.0806], ["O", "6h", 0.8113, 0.6226, 0.25]], "relaxed_in": "r²SCAN+U (U = 1 eV on Np)", "starting_structure": "a guess, made by putting other elements into another crystal's structure, and relaxing or resizing it with learned potentials"}, "values": {"sites": {"Np": {"isomer_shift_mm_per_s": -17, "quadrupole_coupling_mm_per_s": null}}}, "ground_state": {"method": "r²SCAN+U", "program": "dft", "energy_above_hull_meV_per_atom": 0, "magnetic_order": "antiferromagnetic", "kind_of_order_is_decided_in_this_method": false}, "notes_on_the_results": {"notes": ["At Np the calculation gives a quadrupole coupling eQVzz of +134.56 mm/s, from Vzz = +68.8 along c (towards a neighbouring O) and η = 0.04, with Vzz in 10²¹ V/m².", "No quadrupole coupling is given as a value, since the f shell may be partly filled, and this calculation can't be relied on for which of its orbitals are filled.", "No hyperfine field is given, since at Np it usually comes mostly from the 5f electrons' orbital moment, which needs spin–orbit coupling.", "The remaining notes are on the crystal's structure and ground state.", "The magnetic order is undecided, since the lowest states are too close to rank with confidence.", "An order of the f orbitals shifts atoms by up to 0.06 Å, which is averaged out in the structure that is given.", "The electrons with a U may settle in several states, and this is the lowest that a search found in this cell."]}, "run_times": {"this_property": ["r²SCAN single point (16 atoms, 48 k-points, spin-polarised): 97 s on 4 vCPUs (Intel Xeon).", "r²SCAN single point (16 atoms, 180 k-points, spin-polarised): 53 s on 16 vCPUs (Intel Xeon).", "r²SCAN single point with electric field gradients (16 atoms, 180 k-points, spin-polarised, 800 eV cutoff): 2.6 min on 16 vCPUs (Intel Xeon).", "Together these used 63 vCPU-minutes."]}}